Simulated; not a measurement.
{"formula": "BaAuAl2Ge", "space_group": "I4mm", "property": "plasma frequency and Fermi velocity", "method": {"name": "r²SCAN", "program": "The DFT code and BoltzTraP2 26.3.1", "known_error": "In our tests on 28 metals, its plasma frequencies missed the measured ones by 13% in the median and were mostly too high, most of all in the magnets Fe and FeSn, at 1.7 and 2.6 times the measured."}, "notes": ["BoltzTraP2 interpolated the bands from 180 irreducible k-points. The sums over the Fermi surface are at 300 K, without spin–orbit coupling. The plasma frequency is Drude's, unscreened. All electrons are taken to have one mean free path λ, which isn't calculated. Correlations that make electrons heavier are left out."], "values": {"plasma_frequency_eV": 3.87, "rms_fermi_velocity_1e5_m_per_s": 6.84, "resistivity_times_mean_free_path_1e-16_ohm_m2": 23.8, "lowest_plasma_frequency_eV": 2.01, "highest_plasma_frequency_eV": 4.52, "resistivity_times_mean_free_path_along_best_axis_1e-16_ohm_m2": 17.7, "resistivity_times_mean_free_path_along_worst_axis_1e-16_ohm_m2": 77.7}, "structure": {"cell": {"a": 4.445, "c": 11.378}, "sites": [["Ba", "2a", 0, 0, 0], ["Au", "2a", 0, 0, 0.3586], ["Al", "4b", 0, 0.5, 0.2466], ["Ge", "2a", 0, 0, 0.6061]], "relaxed_in": "r²SCAN", "starting_structure": "a calculated one from the Open Quantum Materials Database"}, "ground_state": {"method": "r²SCAN", "program": "dft", "energy_above_hull_meV_per_atom": 0, "magnetic_order": "none"}, "notes_on_the_results": {"notes": ["The plasma frequency is 4.52 eV in the ab plane and 2.01 along c, with a root mean square of 3.87. On their own k-mesh, these sums have 0.27 states per eV and atom at the Fermi level.", "The resistivity times λ is 17.7 × 10⁻¹⁶ Ω m² in the ab plane and 77.7 along c, with a harmonic mean of 23.8."]}, "run_times": {"this_property": ["r²SCAN single point with band energies, 3 runs (5 atoms, 400 k-points): from 17 s (bands at 87 k-points) to 35 s (bands at 320 k-points) on 4 vCPUs (AMD EPYC), summing to 75 s.", "BoltzTraP2, band interpolation and Boltzmann transport, 2 runs (5 atoms, 3 bands): 8 s (87 irreducible k-points) and 9 s (180 irreducible k-points) on 4 vCPUs (AMD EPYC).", "Together these used 6.1 vCPU-minutes."]}}